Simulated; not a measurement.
{"formula": "Mg5Au4Al4", "space_group": "I4/m", "property": "orbital make-up of the electronic states", "method": {"name": "r²SCAN, with Löwdin's projections of the states", "program": "our DFT code", "known_error": "In our tests on 61 crystals, our DFT code and VASP agreed within 0.05 eV on a centre and 1 point on a share nine times in ten, but another choice of orbitals often changes a share by 10 to 60% of itself, and typically moves a centre by 0.1 eV, or by 0.3 for an early metal's d and 0.7 for a metal's p."}, "notes": ["Our DFT code projects the states on free atoms' orbitals, made orthogonal by Löwdin's method, and our own script averages over energy, so counts and shares are approximate.", "A shell's centre is the mean energy of the middle 80% of its filled states, over all its element's atoms, and its marks are the means around their 10% and 90% points. Its count includes its share of the bonds, so a formally empty shell has one too.", "Energies are from the Fermi level, and states are counted down to −12 eV, or −17 for Al 3p. A shell may have gaps between its marks, so its centre is a mean and needn't be a level. Weight in a distant band can pull a mark far out, and the centre too.", "Densities of states are of both spins, and are converged to about 5%, except beside narrow peaks and in dips. Those at the Fermi level are averaged over about 0.1 eV, so beside a steep edge they take in its tail.", "These states are calculated without spin–orbit coupling, which would split Au 5d."], "caution": "Some of these results are doubtful; see the notes after them.", "structure": {"cell": {"a": 10.886, "c": 4.025}, "sites": [["Mg", "2a", 0, 0, 0], ["Mg", "8h", 0.2993, 0.3673, 0], ["Au", "8h", 0.057, 0.2444, 0], ["Al", "8h", 0.105, 0.5785, 0]], "relaxed_in": "r²SCAN", "starting_structure": "a calculated one from the Alexandria database"}, "values": {"filled_shells": {"Au 5d": {"electrons_per_atom": 9.7, "centre_eV": -5.72, "lower_mark_eV": -6.5, "upper_mark_eV": -4.7}, "Al 3p": {"electrons_per_atom": 2.6, "centre_eV": -4.17, "lower_mark_eV": -8.2, "upper_mark_eV": -0.7}}, "states_at_the_fermi_level_per_eV_per_atom": 0.3, "mean_states_per_eV_per_atom_in_ranges_from_the_fermi_level": {"−1.5 to 0 eV": 0.31, "−0.3 to 0 eV": 0.31, "0 to 0.3 eV": 0.31, "0 to 1.5 eV": 0.33}, "shares_at_the_fermi_level_percent": {"Al 3p": 35, "Au 5d": 6, "the rest": 58}, "states_at_the_fermi_level_per_eV_per_atom_of_its_element": {"Au 5d": 0.061, "Al 3p": 0.35}}, "ground_state": {"method": "r²SCAN", "program": "our DFT code", "energy_above_hull_meV_per_atom": 61, "magnetic_order": "none"}, "notes_on_the_results": {"notes": ["Within 1.5 eV of the Fermi level the density of states, per eV and atom and averaged over about 0.1 eV, is highest (0.38) at the lower end of that range. Within 1.5 eV of the Fermi level it is lowest (0.27) at −1.10 eV.", "The rest of the states lies in shells that aren't named, such as most elements' outer s, or in no orbital, as between the atoms. At the Fermi level it is so large that the named shells are a poor description. Most metals' empty p shells aren't projected on, so their neighbours' counts and shares take in part of that weight."]}, "run_times": {"this_property": ["Our DFT code, r²SCAN single point with density of states (13 atoms, 10×10×10 k-mesh, 17×17×17 k-mesh for the density of states): 85 s on 16 vCPUs (AMD EPYC)."]}}